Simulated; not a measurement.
{"formula": "SeS2", "space_group": "C2", "property": "effective masses", "method": {"name": "r²SCAN+rVV10 without spin–orbit coupling or phonons, as the bare bands' conductivity masses, averaged over each edge's carriers at 300 K", "program": "The DFT code and BoltzTraP2 26.3.1", "known_error": "In our tests against HSE06 with spin–orbit coupling, r²SCAN's mean masses were 8% off for the electrons of 12 semiconductors and 13% off for the holes of nine, which were mostly too light."}, "notes": ["A carrier's mass is the harmonic mean over directions.", "The distance to the next band is the least at one k-point, among the states within 0.1 eV of the edge.", "Coordinates of k are in the reciprocal axes of the conventional cell.", "The remaining notes are on the crystal's structure and ground state.", "Another structure of this formula, one from Alexandria in space group P1, lies 19 meV per atom below the crystal.", "The gap in r²SCAN+rVV10 is typically 20 to 30% too narrow, by our tests."], "structure": {"cell": {"a": 5.325, "b": 7.829, "c": 4.545, "beta": 121.3}, "sites": [["Se", "2a", 0, 0, 0], ["S", "4c", 0.1609, 0.8219, 0.4402]], "relaxed_in": "r²SCAN+rVV10", "starting_structure": "a calculated one from the Alexandria database"}, "values": {"electron_mass_mₑ": 0.44, "electron_masses_by_direction_mₑ": {"at 14° from c": 0.24, "along b": 0.51, "at 14° from the normal to the bc plane": 1.4}, "electron_density_of_states_mass_mₑ": 2.9, "effective_density_of_conduction_states_at_300_K_per_cm3": 1.2e+20, "conduction_bottom_at": "zone-boundary point k = (0.5, 0.5, −0.5)", "distance_to_the_next_conduction_band_eV": 0.32, "hole_mass_mₑ": 0.87, "hole_masses_by_direction_mₑ": {"along c": 0.53, "along b": 1.3, "normal to the bc plane": 1.3}, "hole_density_of_states_mass_mₑ": 1.5, "effective_density_of_valence_states_at_300_K_per_cm3": 4.5e+19, "valence_top_at": "near k = (0.43, 0, 0.31)", "distance_to_the_next_valence_band_eV": 0.74}, "ground_state": {"method": "r²SCAN+rVV10", "program": "dft", "energy_above_hull_meV_per_atom": 65, "magnetic_order": "none"}, "run_times": {"this_property": ["r²SCAN+rVV10 single point with band energies, 6 runs (3 atoms, 105 k-points): from 5 s (bands at 2 k-points) to 17 s (bands at 320 k-points) on 4 vCPUs (AMD EPYC), summing to 80 s.", "BoltzTraP2, band interpolation and Boltzmann transport (3 atoms, 4 bands, 714 irreducible k-points): 13 s on 4 vCPUs (Intel Xeon).", "Together these used 6.2 vCPU-minutes."]}}